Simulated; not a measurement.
{"formula": "CuMgF5", "space_group": "C2/c", "property": "refractive index and optical absorption", "method": {"name": "r²SCAN by independent particles, moved to HSE06's gap, without excitons, local fields, phonons or spin–orbit coupling", "program": "dft", "known_error": "We have no test on magnets, and in our tests on 54 other crystals with direct gaps over 1.2 eV, it missed the refractive index measured below the gap by 3% on average."}, "notes": ["The onsets share the error of HSE06's gap. In our tests on 44 magnetic insulators of 3d metals, HSE06 missed the measured gap, mostly an edge of absorption, by 0.7 eV on average, and was usually too wide.", "The remaining notes are on the crystal's structure and ground state.", "r²SCAN can choose the wrong magnetic order, or give one to a crystal that really has none."], "caution": "Some of these results are doubtful; see the notes after them.", "structure": {"cell": {"a": 8.3, "b": 6.04, "c": 7.161, "beta": 115.47}, "sites": [["Cu", "4a", 0, 0, 0], ["Mg", "4e", 0, 0.4666, 0.25], ["F", "4e", 0, 0.1008, 0.25], ["F", "8f", 0.0209, 0.3053, 0.9652], ["F", "8f", 0.2448, 0.0388, 0.6322]], "relaxed_in": "r²SCAN", "starting_structure": "a calculated one from the Materials Project"}, "values": {"refractive_index_at_long_wavelengths": 1.64, "electronic_permittivity": 2.7, "refractive_index_at_589_nm": 1.7, "refractive_index_at_589_nm_by_polarisation": {"perpendicular to the bc plane": 1.61, "at 7° from c": 1.74, "at 7° from b": 1.75}, "birefringence_at_long_wavelengths": 0.103, "birefringence_at_589_nm": 0.134, "abbe_number": 14, "onset_of_direct_absorption_at_1_per_μm_eV": 3.64, "onset_above_band_gap_eV": 0.09, "onset_of_direct_absorption_at_10_per_μm_eV": 3.98, "direct_absorption_at_589_nm_per_μm": 0, "efficiency_of_an_ideal_solar_cell_0.5_μm_thick_by_direct_absorption_percent": 0.7}, "ground_state": {"method": "r²SCAN", "program": "dft", "energy_above_hull_meV_per_atom": 57, "magnetic_order": "antiferromagnetic"}, "notes_on_the_results": {"notes": ["Every transition is moved up by 2.00 eV, which makes the least direct gap 3.63 eV, as in HSE06. The band gap in HSE06 is 3.55 eV, and without phonons nothing is absorbed between the two.", "The transition across r²SCAN's least direct gap is weak: its Kane energy 2|p|²/m is 0.04 eV, as a mean over polarisations. No transition at that point up to 3.0 eV higher has a mean Kane energy of 1 eV.", "Some polarisation reaches 1 per μm at 3.63 eV, and at 3.85 eV all of them do, a spread of 0.22 eV. The first polarisation lies nearly perpendicular to the ac plane and the last nearly perpendicular to the bc plane, 83° apart.", "Up to 11 eV, the mean ε₂, smoothed, has peaks of 3.5 at 4.3 eV, 2.1 at 5.4 eV, 3.2 at 6.2 eV and 0.40 at 8.4 eV.", "The shift exceeds the gap that it corrects, so the strength of the absorption near the edge is uncertain. Where that absorption is strong, the index is uncertain too, even at long wavelengths. In a magnet one shift for all transitions is crude, and those within an ion's own shell, which colour many such crystals, are missing. Its magnetic order, with its orbitals, has less symmetry than the given structure, and so adds to any difference between polarisations. Domains, or warmth, would average that part out.", "The remaining notes are on the crystal's structure and ground state.", "In its magnetic order, a distortion shifts atoms by up to 0.01 Å, which is averaged out in the structure that is given.", "Without a U, the gap in r²SCAN of a compound with moments on an open d shell can be several times too narrow."]}, "run_times": {"this_property": ["HSE06 single point with band energies (28 atoms, 24 k-points, bands at 5 k-points, spin-polarised): 92 s on 16 vCPUs (AMD EPYC).", "r²SCAN single point with independent-particle optics, 2 runs (28 atoms, 144 k-points, spin-polarised): 1.9 min (1 k-point for the optics, 38 empty bands) and 33 min (75 empty bands) on 16 vCPUs (AMD EPYC).", "Together these used 9.7 vCPU-hours."]}}